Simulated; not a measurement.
{"formula": "C6H10N8O8Zn3", "space_group": "P2_1/c", "property": "band gap", "method": {"name": "HSE06, without phonons or spin–orbit coupling, but for the values that name the coupling", "program": "dft"}, "notes": ["Coordinates of k are in the reciprocal axes of the conventional cell."], "structure": {"cell": {"a": 7.563, "b": 14.565, "c": 6.453, "beta": 98.85}, "sites": [["Zn", "2a", 0, 0, 0], ["Zn", "4e", 0.4562, 0.2105, 0.2006], ["C", "4e", 0.2744, 0.6385, 0.7003], ["C", "4e", 0.3936, 0.0262, 0.174], ["C", "4e", 0.4199, 0.5708, 0.7562], ["O", "4e", 0.0354, 0.5493, 0.1937], ["O", "4e", 0.2545, 0.0535, 0.0614], ["O", "4e", 0.3445, 0.2383, 0.4416], ["O", "4e", 0.4733, 0.5788, 0.2687], ["N", "4e", 0.022, 0.7057, 0.6191], ["N", "4e", 0.1014, 0.623, 0.6342], ["N", "4e", 0.1412, 0.7315, 0.1738], ["N", "4e", 0.3016, 0.7286, 0.7258], ["H", "4e", 0.0804, 0.613, 0.1886], ["H", "4e", 0.1162, 0.5117, 0.1283], ["H", "4e", 0.2206, 0.2593, 0.4124], ["H", "4e", 0.4467, 0.5661, 0.9279], ["H", "4e", 0.4558, 0.0971, 0.7888]], "relaxed_in": "r²SCAN+rVV10", "starting_structure": "a measured one from the Crystallography Open Database"}, "values": {"band_gap_eV": 6.21, "gap_type": "indirect, but nearly direct", "valence_top_at": "Γ", "conduction_bottom_at": "zone-boundary point k = (0.5, 0, 0)", "least_direct_gap_eV": 6.23, "least_direct_gap_at": "zone-boundary point k = (0.5, 0, 0)", "band_gap_with_spin_orbit_eV": 6.21}, "ground_state": {"method": "r²SCAN+rVV10", "program": "dft", "energy_above_hull_meV_per_atom": 172, "band_gap_eV": 4.69, "magnetic_order": "none"}, "notes_on_the_results": {"notes": ["Spin–orbit coupling doesn't change the gap in r²SCAN on this structure, and so is taken not to change HSE06's."], "on_the_method": {"known_error": "In our tests on 19 crystals other than halides to which it gave over 6 eV, HSE06 missed the measured gap, mostly an edge of absorption, by 0.65 eV on average, and was usually too narrow."}}, "run_times": {"this_property": ["HSE06 single point with band energies (70 atoms, 8 k-points, bands at 4 k-points): 27 s on 32 vCPUs (AMD EPYC).", "r²SCAN single point, 2 runs (70 atoms): 10 s (18 k-points) and 19 s (60 k-points) on 16 vCPUs (AMD EPYC).", "r²SCAN single point with band energies, 2 runs (70 atoms, 18 k-points): 15 s (bands at 10 k-points) and 30 s (bands at 47 k-points) on 16 vCPUs (AMD EPYC).", "r²SCAN+SOC single point with band energies (70 atoms, 18 k-points, with a search for the band edges over many further k-points): 33 s on 16 vCPUs (AMD EPYC).", "Together these used 43 vCPU-minutes.", "Of these, the runs added for a study of the band edges with spin–orbit coupling (methods run: r²SCAN, r²SCAN+SOC) used 29 vCPU-minutes.", "A calculation may also rest on runs that weren't added for it."]}}